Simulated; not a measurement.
{"formula": "Ba2YSbO6", "space_group": "Fm-3m", "property": "point defect", "of": {"defect": "Sb vacancy"}, "method": {"name": "HSE06 supercell at one k-point, with the atoms held where r²SCAN left them after a search in PBEsol, and corrected for its size, with a higher spin's energy counted from its closed shell's by a second code", "program": "VASP 6.6.1, with our DFT code for the band gap and the permittivities, our DFT code for the energy of a higher spin against its closed shell, and pydefect 0.10.1 for the correction", "known_error": "This sort of defect wasn't checked systematically, but donors' levels deeper than 0.1 eV were 0.3 eV from measured ones on average, and anion vacancies' 0.5 eV; it binds localised holes less deeply than our study in r²SCAN, by up to 2 eV in the widest gaps. None of those checks against measurement had a state whose energy was counted from its closed shell's by a second code, as one is here."}, "notes": ["The remaining notes are on the crystal's structure and ground state.", "The gap in r²SCAN is typically 20 to 30% too narrow, by our tests."], "caution": "Some of these results are doubtful; see the notes after them.", "values": {"host_band_gap_eV": 5.72, "stable_charges": null, "transition_levels": [{"charges": "+3/+2", "above_valence_band_eV": 1.14, "below_conduction_band_eV": 4.58}, {"charges": "+2/-1", "above_valence_band_eV": null, "below_conduction_band_eV": null}, {"charges": "-1/-5", "above_valence_band_eV": null, "below_conduction_band_eV": null}]}, "structure": {"cell": {"a": 8.434}, "sites": [["Ba", "8c", 0.25, 0.25, 0.25], ["Y", "4a", 0, 0, 0], ["Sb", "4b", 0.5, 0.5, 0.5], ["O", "24e", 0.2639, 0, 0]], "relaxed_in": "r²SCAN", "starting_structure": "a calculated one from the Materials Project"}, "ground_state": {"method": "r²SCAN", "program": "our DFT code", "energy_above_hull_meV_per_atom": 0, "magnetic_order": "none"}, "notes_on_the_results": {"notes": ["Charges from +3 to −5 were calculated, in a supercell of 60 atoms whose images lie 10.3 Å apart. There, at one mean-value k-point, away from Γ, VASP relaxed 66 defect structures with PBEsol, and then, with r²SCAN, the best at each charge that the defect held. A relaxation stops, often at its first step in the second functional, once it is predicted to gain under 4 meV more in the first or 8 meV in the second, and that gain is counted. One that runs out of steps may have up to 50 meV left. The size correction (after Kumagai and Oba) uses a static permittivity of 22.", "VASP then ran HSE06 on ten of the defect's structures and on the perfect cell, with the atoms held. Those are the states that were stable in r²SCAN or might become so, and the hybrid hasn't tested any other charge. The valence-band top is the perfect cell's highest level, moved by r²SCAN's step from its k-point to the true top, and the gap of 5.7 eV is HSE06's by our DFT code. These values leave out spin–orbit coupling, which hardly changes the ground state's gap.", "The study in r²SCAN has these doubts. The state at a charge of +1 came out unstable beside a stable one with an odd electron, from whose structure it wasn't started. So a lower form or spin of it may have been missed, and its energy and levels aren't settled. With the Fermi level at the conduction-band bottom, Y on Sb's site and a distant vacancy of Y together may cost less, so there this vacancy may turn into such a pair. By this method a hole also traps itself in the perfect crystal, by 0.37 eV, so no more than the rest of its depth binds it to the defect. The hybrid ran only on its structures, so a level beside a charge of +1 isn't settled here either.", "As the Fermi level rises through the gap, the defect's charge seems to go from +3 to +2, then −1, then −5. (+3/+2) lies 1.14 eV above the valence-band top and 4.58 eV below the conduction-band bottom. (+2/−1) isn't settled, and came out 1.60 eV above the valence-band top and 4.12 eV below the conduction-band bottom. It takes more than one electron at once (negative U), and there the charge +1 lies 0.61 eV higher and 0 lies 0.31 eV higher.", "At a charge of −5, its 6 nearest O (at first 1.99 Å away) move about 0.25 Å outwards. At a charge of −1, one O atom nearby moves 1.7 Å, and then has 2 O at 1.47 Å. At a charge of +2, with one unpaired electron and 86% of the atoms' spin on two O, one O atom nearby moves 1.7 Å, and then has 2 O at 1.45 Å, while one other O atom moves 1.0 Å, and 5 atoms have between them formed 3 O–O bonds of 1.39 to 1.45 Å. At a charge of +3, with two unpaired electrons and 85% of the atoms' spin on three O, one O atom nearby moves 1.7 Å, and then has 2 O at 1.43 Å, while one other O atom moves 1.3 Å, and 5 atoms have between them formed 3 O–O bonds of 1.36 to 1.44 Å.", "Where a closed shell's last filled and first empty orbitals lay close in energy and were at least partly localised, our DFT code relaxed it in r²SCAN both without spin and as a triplet. For the charge of +3, where they lay 0.19 eV apart, the triplet was then relaxed in VASP too, and there it lies 0.59 eV lower than the closed shell, and so takes its place. For the charge of +1, where they lay 0.15 eV apart, the triplet was then relaxed in VASP too, and there it lies 0.33 eV lower than the closed shell, and so takes its place. Our DFT code then ran HSE06 on both spins, each held at its own structure in r²SCAN. The higher spin's energy is VASP's for the closed shell plus our DFT code's difference, and its atoms' spins are our DFT code's, by Hirshfeld's partition. In HSE06 the triplet at +3 is 1.02 eV lower than the closed shell, and takes its place. In HSE06 the triplet at +1 is 0.74 eV lower than the closed shell, and takes its place. No state with opposed spins and no net moment was sought.", "At a charge of −2, HSE06 leaves a force of 2.6 eV/Å, net of any in the perfect cell, on an atom of a localised state that misses being stable by 0.35 eV, so that state might gain up to some tenths of an eV by relaxing.", "At a charge of −3 or above, the vacancy's holes can bond the anions around it in many ways. So further starting structures brought those anions together, or moved one towards the empty site. The most promising new structures, if any, were also relaxed in r²SCAN, and count where it finds them clearly lower. A still lower one isn't ruled out. At a charge of −5 the correction for the cell's size is 4.7 eV. It takes the charge as a point, and hasn't been tested here at so high a charge, so what rests on that state is less sure than usual.", "Each charge's spin was chosen at a k-point that splits degenerate levels, and in PBEsol unless another came close there or a triplet was run as above, so a higher one may be the true one. Only the nearest neighbours are listed, so longer bonds may be left out.", "HSE06 often makes so wide a gap too narrow, by a few tenths of an eV or, in the widest, by over 2 eV, so levels may lie further from one edge or both than is given, and one just inside the true gap may be missed.", "Separate calculations, on this crystal or similar ones, suggest that, at a charge of −2, −3, −4 or −5, the vacancy may have a lower structure than this search found, in which an atom of another element has left its own site for the empty one. So the values that this is estimated to change most aren't given, and others may be off by some tenths of an eV. The other values and notes are for the structures that were found, which may persist behind a barrier that wasn't calculated."]}, "run_times": {"this_property": ["Our DFT code, HSE06 single point with band energies (10 atoms, 4×4×4 k-mesh, bands at 1 k-point): 16 s on 16 vCPUs (AMD EPYC).", "Our DFT code, r²SCAN single point with band energies (10 atoms, 5×5×5 k-mesh, bands at 4 k-points): 8 s on 4 vCPUs (Intel Xeon).", "Our DFT code, r²SCAN DFPT Γ-point phonons, permittivity and Born charges with their ground state (10 atoms, 4×4×4 k-mesh, further k-points of its own for the field's response): 40 s on 4 vCPUs (AMD EPYC).", "pydefect, finite-size charge corrections, 96 runs: 2 to 6 s each on 4 vCPUs, summing to 4.6 min.", "Our DFT code, r²SCAN relaxation of a supercell's atoms, to compare its spins, 4 runs (59 atoms, 1 k-point): from 2.1 min (4 steps) to 14 min (spin-polarised, 6 steps) on 4 vCPUs (Intel Xeon), summing to 27 min.", "Our DFT code, HSE06 single point of a supercell, to compare its spins, 4 runs (59 atoms, 1 k-point): from 2.0 min to 6.5 min on 4 vCPUs (Intel Xeon), summing to 18 min.", "Its runs, timed or not, include those on the perfect crystal, and the semilocal search for the defect's structures."]}}